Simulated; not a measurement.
{"formula": "CsIrZnH6", "space_group": "P312", "property": "Bader charges", "method": {"name": "r²SCAN, with Bader's analysis of the density", "program": "our DFT code", "known_error": "In our tests on over 100 crystals, our DFT code's and VASP's mean charges of an element differed by 0.01 e in the median, and by about 0.3 e at most, in perchlorates, where our DFT code's match a calculation with all the electrons."}, "notes": ["A Bader charge is not an oxidation state: in a salt it's usually smaller, and in an alloy it also counts how the atoms share the space.", "Our own script averages the atoms' charges, and gives any maximum of the density on a bond between two like atoms of a non-metal or metalloid to those atoms.", "The values leave out spin–orbit coupling.", "The remaining notes are on the crystal's structure and ground state.", "The gap in r²SCAN is typically 20 to 30% too narrow, by our tests.", "With spin–orbit coupling a gap in r²SCAN is usually too narrow, so it needn't be nearer the real one than the gap without."], "structure": {"cell": {"a": 4.621, "c": 6.574}, "sites": [["Cs", "1a", 0, 0, 0], ["Ir", "1d", "1/3", "2/3", 0.5], ["Zn", "1f", "2/3", "1/3", 0.5], ["H", "6l", 0.0505, 0.3732, 0.3488]], "relaxed_in": "r²SCAN", "starting_structure": "a calculated one from the Alexandria database"}, "values": {"mean_charges_e": {"Cs": 0.83, "Ir": 0.15, "Zn": 0.94, "H": -0.32}, "mean_basin_volumes_Å3": {"Cs": 39.9, "Ir": 20.2, "Zn": 12.9, "H": 7.8}}, "ground_state": {"method": "r²SCAN", "program": "our DFT code", "energy_above_hull_meV_per_atom": 0, "magnetic_order": "none"}, "run_times": {"this_property": ["Our DFT code, r²SCAN single point with Bader charges (9 atoms, 384 k-points): 23 s on 4 vCPUs (Intel Xeon)."]}}